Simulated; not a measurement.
{"formula": "KNaS", "space_group": "Pnma", "property": "point defect", "of": {"defect": "S vacancy"}, "method": {"name": "HSE06 supercell at one k-point, with the atoms held where r²SCAN left them after a search in PBEsol, and corrected for its size", "program": "VASP 6.6.1, with our DFT code for the band gap and the permittivities, and pydefect 0.10.1 for the correction", "known_error": "Seven anion vacancies' levels were 0.5 eV from measured ones on average."}, "notes": ["Charges from +2 to 0 were calculated, in a supercell of 48 atoms whose images lie 11.4 Å apart. There, at one mean-value k-point, away from Γ, VASP relaxed six defect structures with PBEsol, and then, with r²SCAN, the best at each charge that the defect held. A relaxation stops, often at its first step in the second functional, once it is predicted to gain under 4 meV more in the first or 8 meV in the second, and that gain is counted. One that runs out of steps may have up to 50 meV left. The size correction (after Kumagai and Oba) uses a static permittivity of 7.4 to 8.1 by axis.", "The remaining notes are on the crystal's structure and ground state.", "The gap in r²SCAN is typically 20 to 30% too narrow, by our tests."], "caution": "Some of these results are doubtful; see the notes after them.", "values": {"host_band_gap_eV": 3.62, "stable_charges": [2, 1, 0], "further_charges_may_be_stable": true, "transition_levels": [{"charges": "+2/+1", "above_valence_band_eV": 1.4, "below_conduction_band_eV": 2.21}, {"charges": "+1/0", "above_valence_band_eV": 2.58, "below_conduction_band_eV": 1.04}]}, "structure": {"cell": {"a": 7.783, "b": 4.632, "c": 8.297}, "sites": [["K", "4c", 0.0121, 0.25, 0.1845], ["Na", "4c", 0.146, 0.25, 0.5757], ["S", "4c", 0.282, 0.25, 0.8953]], "relaxed_in": "r²SCAN", "starting_structure": "a calculated one from the Materials Project"}, "ground_state": {"method": "r²SCAN", "program": "our DFT code", "energy_above_hull_meV_per_atom": 0, "magnetic_order": "none"}, "notes_on_the_results": {"notes": ["VASP then ran HSE06 on three of the defect's structures and on the perfect cell, with the atoms held. Those are the states that were stable in r²SCAN or might become so, and the hybrid hasn't tested any other charge. The valence-band top is the perfect cell's highest level, moved by r²SCAN's step from its k-point to the true top, and the gap of 3.6 eV is HSE06's by our DFT code.", "As the Fermi level rises through the gap, the defect's charge goes from +2 to +1, then 0. (+2/+1) lies 1.40 eV above the valence-band top and 2.21 eV below the conduction-band bottom. (+1/0) lies 2.58 eV above the valence-band top and 1.04 eV below the conduction-band bottom. No negative state was found to be stable in the gap.", "Counting from the valence-band top, the study from r²SCAN's energies, in the same gap, has (+2/+1) at 1.37 eV; (+1/0) at 2.68 eV.", "At a charge of +2, its 4 nearest Na (at first 2.81 to 2.86 Å away) move about 0.4 Å outwards, and its 5 nearest K (at first 3.19 to 3.32 Å away) move about 0.2 Å outwards. At a charge of +1, with one unpaired electron and 47% of the atoms' spin on five K, its 4 nearest Na (at first 2.81 to 2.86 Å away) move about 0.2 Å outwards, and its 5 nearest K (at first 3.19 to 3.32 Å away) move about 0.15 Å outwards. At a charge of 0, its 4 nearest Na (at first 2.81 to 2.86 Å away) move by under 0.05 Å on average, and its 5 nearest K (at first 3.19 to 3.32 Å away) move about 0.1 Å outwards.", "No run was made at a negative charge, since the search stops where PBEsol shows no level of the defect's own for more electrons, so such a state isn't ruled out.", "HSE06 often makes so wide a gap too narrow, by a few tenths of an eV or, in the widest, by over 2 eV, so levels may lie further from one edge or both than is given, and one just inside the true gap may be missed."]}, "run_times": {"this_property": ["Our DFT code, r²SCAN single point (12 atoms, 45 k-points): 6 s on 4 vCPUs (Intel Xeon Platinum 8488C).", "Our DFT code, HSE06 single point (12 atoms, 16 k-points): 25 s on 16 vCPUs (Intel Xeon).", "Our DFT code, r²SCAN single point with band energies (12 atoms, 72 k-points, bands at 4 k-points): 12 s on 4 vCPUs (Intel Xeon).", "Our DFT code, r²SCAN DFPT Γ-point phonons, permittivity and Born charges with their ground state (12 atoms, 45 k-points, further k-points of its own for the field's response): 42 s on 4 vCPUs (AMD EPYC 9R45).", "pydefect, finite-size charge corrections, 8 runs: 1 to 3 s each on 4 vCPUs, summing to 16 s.", "Its runs, timed or not, include those on the perfect crystal, and the semilocal search for the defect's structures."]}}